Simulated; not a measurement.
{"formula": "BaFe12O19", "space_group": "P6_3/mmc", "property": "relaxed structure and formation energy", "method": {"name": "r²SCAN+U (U = 2.5 eV on Fe)", "program": "dft", "known_error": "On oxides and halides with a U in our tests, it missed measured formation enthalpies by 0.03 eV per atom and volumes by 1% on average. Its competing phases and elements may have used any of our builds. Put on one zero, their energies agreed within 0.13 meV per atom in nine of ten, but about one magnetic run in fifty ended in another state."}, "notes": ["A learned potential took the relaxation's first steps, and DFT finished it. No distortion of lower symmetry was looked for, except any that an order of spins or orbitals brings, so the crystal may be unstable against one.", "The hull is built from a list of measured and predicted phases of these elements, in the same method. Most of those were relaxed by a learned potential and then loosely by DFT, which in a few left the potential's cell as it was.", "The energies of the metals with a U, and of O₂, F₂ and Cl₂, each have a shift that is fitted to measured formation enthalpies.", "A label such as Fe1 counts that element's sites, in the structure's order.", "The formation energy is relative to bcc Ba, Fe's fitted energy and O₂'s fitted energy.", "Our list of phases has no other structure of this formula, so none was compared.", "In our tests on oxides, the gap in r²SCAN with a U missed measured ones by 0.5 eV on average, and was about as often too wide as too narrow.", "r²SCAN+U can choose the wrong magnetic order, or give one to a crystal that really has none."], "values": {"formation_energy_eV_per_atom": -1.81, "energy_above_hull_meV_per_atom": 0, "band_gap_eV": 1.8, "gap_is_direct": false, "least_direct_gap_eV": 2.19, "density_g_per_cm3": 5.26, "volume_Å3_per_atom": 10.97, "magnetic_order": "ferrimagnetic", "kind_of_order_is_decided_in_this_method": true, "net_moment_μB_per_formula_unit": 20.0, "dimensions_of_bonding": 3, "is_polar": false, "nearest_neighbours_Å": {"Fe–O": 1.86, "Ba–O": 2.88}, "neighbours": {"Ba": "12 O (6 at 2.88 and 6 at 2.96 Å) [BaO₁₂ anticuboctahedron]", "Fe1, Fe4 and Fe5": "6 O at 1.94 to 2.12 Å [FeO₆ octahedron, angles 81 to 99°]", "Fe2": "5 O (3 at 1.86 and 2 at 2.29 Å) [distorted FeO₅ trigonal bipyramid]", "Fe3": "4 O at 1.90 Å [FeO₄ tetrahedron]", "O1": "4 Fe (3 at 1.99 and 1 at 2.29 Å)", "O2 and O4": "4 Fe at 1.90 to 2.12 Å", "O3": "3 Fe (1 at 1.86 and 2 at 2.08 Å) and 2 Ba at 2.96 Å", "O5": "3 Fe (2 at 1.94 and 1 at 1.97 Å) and 1 Ba at 2.88 Å"}, "shortest_distances_of_other_pairs_Å": {"Fe–Fe": 2.77, "Ba–Fe": 3.41}, "lowest_mixture_of_other_formulas": [{"formula": "Fe2O3", "space_group": "R-3c", "share_of_atoms": 0.625, "formation_energy_eV_per_atom": -1.703, "structure_is_from": "the Materials Project"}, {"formula": "BaFe4O7", "space_group": "P6_3/m", "share_of_atoms": 0.375, "formation_energy_eV_per_atom": -1.986, "structure_is_from": "the Materials Project"}], "energy_above_that_mixture_meV_per_atom": 0}, "measured": ["Measured at an unlisted temperature: a = 5.865 Å and c = 23.099 Å (Collomb et al., Journal of Magnetism and Magnetic Materials, 1986; COD 1008328). The relaxed volume is 2.0% larger. In the measured cell, the relaxed fractional coordinates put every atom within 0.07 Å of its measured place.", "The measured magnetic order is ferrimagnetic, with 8 iron spins up and 16 down per cell (quoted by Rowley et al., Scientific Reports, 2016).", "The measured Curie temperature is 740 K, on a single crystal (quoted by Bauer et al., Nanomaterials, 2024).", "The measured direction of the moments is along c, at room temperature, by magnetometry, on a film (Zhang et al., Scientific Reports, 2017).", "The measured highest Raman-active phonon that isn't an LO mode is about 720 cm⁻¹, by Raman scattering, on a film (Zhang et al., Scientific Reports, 2017).", "A real order can be non-collinear, or repeat over a longer distance than any of the few arrangements that are calculated.", "Measured: density 5.28 g/cm³ (magnetoplumbite, M-type).", "Measured: density 5.33 g/cm³ (magnetoplumbite (M-type), 298 K).", "Measured: density 5.28 g/cm³ (magnetoplumbite, M, 298 K, X-ray).", "Measured: saturation moment per atom 0.625 μB (M-type hexaferrite, magnetoplumbite).", "Measured: saturation moment per atom 0.625 μB (M-type hexagonal ferrite (magnetoplumbite), 0 K).", "Measured: saturation moment per atom 0.625 μB (M-type hexaferrite, low temperature).", "Measured: volume 10.75 Å³/atom (diffraction)."], "structure": {"cell": {"a": 5.912, "c": 23.184}, "sites": [["Ba", "2c", "1/3", "2/3", 0.25], ["Fe", "2a", 0, 0, 0], ["Fe", "2b", 0, 0, 0.25], ["Fe", "4f", "1/3", "2/3", 0.5273], ["Fe", "4f", "1/3", "2/3", 0.6904], ["Fe", "12k", 0.1686, 0.3372, 0.1083], ["O", "4e", 0, 0, 0.1514], ["O", "4f", "1/3", "2/3", 0.0548], ["O", "6h", 0.818, 0.636, 0.25], ["O", "12k", 0.1566, 0.3132, 0.5521], ["O", "12k", 0.4977, -0.0046, 0.1494]], "relaxed_in": "r²SCAN+U (U = 2.5 eV on Fe)", "before_relaxation": {"source": "a measured one from the Crystallography Open Database", "space_group": "P6_3/mmc", "cell": {"a": 5.865, "c": 23.099}, "sites": [["Ba", "2c", "1/3", "2/3", 0.25], ["Fe", "2a", 0, 0, 0], ["Fe", "2b", 0, 0, 0.25], ["Fe", "4f", "1/3", "2/3", 0.528], ["Fe", "4f", "1/3", "2/3", 0.6897], ["Fe", "12k", 0.1666, 0.3332, 0.1083], ["O", "4e", 0, 0, 0.1519], ["O", "4f", "1/3", "2/3", 0.0555], ["O", "6h", 0.812, 0.624, 0.25], ["O", "12k", 0.159, 0.318, 0.5523], ["O", "12k", 0.5, 0, 0.1493]]}}, "notes_on_the_results": {"notes": ["Through its 12 O, Ba shares faces with 6 Fe, edges with 9 Fe, and corners with 6 Ba. Through its 4 to 6 O, each Fe shares faces with 0 to 3 Ba and 0 to 1 Fe, edges with 0 to 3 Ba and 0 to 6 Fe, and corners with 6 to 12 Fe (Fe–O–Fe 120 to 138°).", "The relaxed crystal is itself among the listed phases, one from the Materials Project, and the Materials Project or the COD lists a sample in its space group.", "Occupations of the d shells' natural orbitals, out of 1 for each spin, with U = 2.5 eV on Fe: Fe1, majority 1.00 × 3, 0.99 × 2 and minority 0.28 × 2, 0.09 × 3; Fe2, majority 1.00 × 2, 0.99 × 3 and minority 0.24 × 2, 0.18, 0.12 × 2; Fe3, majority 0.99 × 5 and minority 0.21 × 3, 0.13 × 2; Fe4, majority 1.00, 0.99 × 2, 0.98 × 2 and minority 0.26 × 2, 0.10 × 3. Other sites are left out.", "The band gap runs from the top of the valence bands at Γ in the majority spin to the bottom of the conduction bands at Γ in the other. The least direct gap within one spin lies at Γ."]}, "run_times": {"relaxation_and_ground_state": ["The learned potential PET-OMat, first guess at the structure, which DFT may not use (64 atoms): 13 s on 4 vCPUs (Intel Xeon).", "r²SCAN+U single point, 91 runs (spin-polarised): from 10 s to 2.2 min (both of those: 64 atoms, 16 k-points, light settings) on 16 vCPUs, summing to 39 min.", "r²SCAN+U single point (64 atoms, 16 k-points, light settings): 31 s on 4 vCPUs (Intel Xeon).", "r²SCAN+U relaxation, 2 runs (64 atoms, 16 k-points, spin-polarised): 25 s (5 steps) and 27 s (6 steps) on 16 vCPUs (AMD EPYC).", "r²SCAN+U single point with band energies, 2 runs (64 atoms, 98 k-points, spin-polarised): 48 s (bands at 3 k-points) and 67 s (bands at 28 k-points) on 16 vCPUs.", "Together these used 11 vCPU-hours."]}}